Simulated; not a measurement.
{"formula": "Ga2TeS2", "space_group": "Cc", "property": "point defect", "of": {"defect": "interstitial H"}, "method": {"name": "r²SCAN+rVV10 supercell at one k-point, searched from several starting structures in PBEsol, corrected for its size, and set against HSE06's band edges", "program": "VASP 6.6.1, with our DFT code for the band edges and the permittivity, and pydefect 0.10.1 for the correction", "known_error": "Hydrogen's levels were 0.07 eV from measured ones on average in eight semiconductors; formation energies were 0.5 eV off for Schottky and Frenkel pairs, nearly all in halides, and a like calculation of neutral oxygen vacancies was 0.8 eV off."}, "notes": ["Charges from +1 to −1 were calculated, in a supercell of 50 atoms whose images lie 10.5 Å apart. There, at one mean-value k-point, away from Γ, VASP relaxed 13 defect structures with PBEsol, and then, with r²SCAN+rVV10, the best at each charge that the defect held. A relaxation stops, often at its first step in the second functional, once it is predicted to gain under 4 meV more in the first or 8 meV in the second, and that gain is counted. One that runs out of steps may have up to 50 meV left. The size correction (after Kumagai and Oba) uses a static permittivity of 9.4 to 14.1 by axis.", "Only its likeliest places were calculated, so a lower one may have been missed. Only the nearest neighbours are listed, so longer bonds may be left out. HSE06 often makes so wide a gap too narrow, by a few tenths of an eV or, in the widest, by over 2 eV, so levels may lie further from one edge or both than is given, and one just inside the true gap may be missed. The edges' error also passes into the formation energies of charged states, and of those with a shallow or localised carrier.", "The remaining notes are on the crystal's structure and ground state.", "The gap in r²SCAN+rVV10 is typically 20 to 30% too narrow, by our tests.", "With spin–orbit coupling a gap in r²SCAN+rVV10 is usually too narrow, so it needn't be nearer the real one than the gap without."], "caution": "Some of these results are doubtful; see the notes after them.", "values": {"host_band_gap_eV": 2.53, "stable_charges": [1, -1], "transition_levels": [{"charges": "+1/-1", "above_valence_band_eV": 1.55, "below_conduction_band_eV": 0.98}], "formation_energy_with_fermi_level_at_valence_band_top_eV": {"+1": -0.15, "-1": 2.95}, "formation_energy_with_fermi_level_in_mid_gap_eV": 1.12, "growth_for_these_energies": {"favours_the_defect": "most", "chemical_potentials_from_elements_at_0_K_eV": {"H": -0.71}, "in_equilibrium_with": ["H₂ gas at 1000 K and 1 bar"]}}, "structure": {"cell": {"a": 11.956, "b": 6.483, "c": 7.385, "beta": 119.77}, "sites": [["Ga", "4a", 0, 0.0707, 0], ["Ga", "4a", 0.1481, 0.4065, 0.4809], ["Te", "4a", 0.3529, 0.3598, 0.0979], ["S", "4a", 0.0313, 0.4126, 0.1149], ["S", "4a", 0.1877, 0.0886, 0.6061]], "relaxed_in": "r²SCAN+rVV10", "starting_structure": "a calculated one from the Open Quantum Materials Database"}, "ground_state": {"method": "r²SCAN+rVV10", "program": "our DFT code", "energy_above_hull_meV_per_atom": 58, "magnetic_order": "none"}, "notes_on_the_results": {"notes": ["Aligned by the mean electrostatic potential, HSE06's valence-band top lies 0.32 eV below r²SCAN+rVV10's, and its conduction-band bottom 0.24 eV above r²SCAN+rVV10's, whose gap is 1.97 eV with the supercell's settings. These values leave out spin–orbit coupling, which narrows the ground state's gap by 0.11 eV. Unless it is said below, a deep level stays put while those edges move, so its depth changes by that edge's shift.", "The level (+1/−1) takes more than one electron at once (negative U), and there the charge 0 lies 0.54 eV higher with its electron self-trapped (and its self-interaction taken out).", "At a charge of +1, it has 1 S at 1.40 Å. At a charge of −1, it has 1 Ga at 1.51 Å, and one Ga atom has moved 1.3 Å towards it.", "These further numbers aren't settled. The distortion that traps the electron costs 0.62 eV, so that its light would peak at 1.46 eV.", "With the Fermi level at the valence-band top, the formation energy is 1.94 eV at a charge of 0. By these runs that charge is never stable.", "H₂ is taken as no richer than at 1000 K and 1 bar, and all else is at 0 K. Steam and hydrogen's other gaseous compounds are counted only as solids at 0 K, so in a crystal that hydrogen reduces easily the true formation energy is higher. With the Fermi level less than 0.15 eV above the valence-band top its energy is below zero, so it would form until it had pushed the Fermi level back.", "The remaining notes are on the crystal's structure and ground state.", "The crystal lies 58 meV per atom above another structure of this formula, one from the Materials Project in space group I4_1md."]}, "run_times": {"this_property": ["Our DFT code, r²SCAN single point, 2 runs (10 atoms): 8 s (36 k-points) and 23 s (180 k-points) on 4 vCPUs (AMD EPYC).", "Our DFT code, r²SCAN single point with band energies (10 atoms, 36 k-points, bands at 90 k-points): 10 s on 16 vCPUs (AMD EPYC).", "Our DFT code, r²SCAN single point with band energies, 3 runs (10 atoms): from 8 s (36 k-points, bands at 5 k-points) to 23 s (100 k-points, bands at 4 k-points) on 4 vCPUs, summing to 42 s.", "Our DFT code, HSE06 single point with band energies (10 atoms, 36 k-points, bands at 1 k-point): 84 s on 16 vCPUs (Intel Xeon).", "Our DFT code, r²SCAN DFPT Γ-point phonons, permittivity and Born charges with their ground state (10 atoms, 60 k-points, further k-points of its own for the field's response): 44 s on 16 vCPUs (AMD EPYC).", "pydefect, finite-size charge corrections, 17 runs: 2 to 4 s each on 4 vCPUs, summing to 42 s.", "Its runs, timed or not, include those on the perfect crystal, and any on an element, but not those behind its hull of competing phases."]}}